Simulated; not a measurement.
{"formula": "Ag3SbS3", "space_group": "R3c", "property": "large polarons", "method": {"name": "r²SCAN+rVV10, by Fröhlich's model and Feynman's solution of it, from the band masses, the Born charges and the vibrations at Γ, with the response to a field in r²SCAN", "program": "dft", "known_error": "In our tests on six simple semiconductors and halides, the electrons' coupling lay within 20% of the value that follows from measurements in five (listed by Devreese, arXiv:cond-mat/0004497) and was half of it in CuCl (whose measured phonon we took from memory), and holes, edges of d or f bands and compounds of Pb, Bi or Po weren't tested."}, "notes": ["Spin–orbit coupling is left out. Where an edge is made of the levels of Sb, other than s levels, it can change that carrier's mass severalfold, and the other values change with the mass.", "Masses are in electron masses, at the polar phonons' energy from each band edge, and α is the Fröhlich coupling. The model leaves out short-range forces, which can trap a carrier whatever its α.", "Here k is in the reciprocal vectors of the cell that is given.", "The remaining notes are on the crystal's structure and ground state.", "A real form can lie above another if it is made at high pressure or temperature. DFT can also misrank two forms, as r²SCAN puts rutile above anatase, and hcp Co above bcc.", "r²SCAN+rVV10 puts Cu's and Ag's filled d levels too high, so such a compound's gap is typically 0.6 to 1.1 eV too narrow, and can close."], "caution": "Some of these results are doubtful; see the notes after them.", "structure": {"cell": {"a": 10.848, "c": 9.029}, "sites": [["Ag", "18b", 0.0858, 0.3784, 0], ["Sb", "6a", 0, 0, 0.5259], ["S", "18b", 0.1004, 0.2253, 0.6674]], "relaxed_in": "r²SCAN+rVV10", "starting_structure": "a calculated one from the Materials Project"}, "values": {"electron_frohlich_coupling": null, "electron_polaron_binding_meV": null, "electron_polaron_mass_m_e": null, "hole_frohlich_coupling": null, "hole_polaron_binding_meV": null, "hole_polaron_mass_m_e": null, "mean_longitudinal_polar_phonon_meV": null}, "ground_state": {"method": "r²SCAN+rVV10", "program": "dft", "energy_above_hull_meV_per_atom": 15, "magnetic_order": "none"}, "notes_on_the_results": {"notes": ["A polar vibration is so soft that the coupling depends on small errors in the forces. The lowest polar one lies at 15 cm⁻¹, and its kinetic energy is 87% Ag. Adding (2.5 meV)² to the square of each vibration's energy changes the coupling by more than our limit of 8%.", "ε∞ is 8.53 and ε₀ is too large to be sure of, and 1/ε∞ − 1/ε₀, as a mean over directions, is 0.0609. The longitudinal polar modes that screen most lie between 2 and 40 meV. One mean stands for them only roughly. Of all this, only ε∞ counts as a value.", "Electrons, at the zone-boundary point k = (0.5, 0.5, 0): the conductivity mass is 0.41, and α uses ⟨√m⟩² = 0.43. Summed over the polar modes, α is 1.87, and with a mean phonon of 9 meV the length √(ħ/2mω) is 32.2 Å. The polaron is bound by 16.6 meV, and its mass is 0.60. Another valley at a point near k = (0.48, 0, 0.1), 0.15 eV further from the gap, is left out. None of these numbers for the electrons counts as a value, since they rest on that soft vibration.", "Holes, at Γ: the conductivity mass is 0.45, and α uses ⟨√m⟩² = 0.47. Summed over the polar modes, α is 1.93, and with a mean phonon of 9 meV the length √(ħ/2mω) is 30.6 Å. The polaron is bound by 17.2 meV, and its mass is 0.67. None of these numbers for the holes counts as a value, since they rest on that soft vibration.", "The lowest vibration at Γ, at 15 cm⁻¹, is too near zero to tell whether the crystal would distort.", "With so narrow a calculated gap, ε∞ and a light band's mass can be far off, and the polarons' values with them.", "The remaining notes are on the crystal's structure and ground state.", "The crystal's relaxation moved far from the starting structure.", "The crystal lies 15 meV per atom above another structure of this formula, a measured one (COD 9009268) in space group P2_1/c."]}, "run_times": {"this_property": ["r²SCAN+rVV10 finite-difference Γ-point phonons with their ground state (14 atoms, 54 k-points): 82 s on 16 vCPUs (AMD EPYC).", "r²SCAN DFPT permittivity and Born charges with their ground state (14 atoms, 54 k-points, further k-points of its own for the field's response): 31 s on 16 vCPUs (AMD EPYC).", "r²SCAN+rVV10 single point with band energies, 2 runs (14 atoms, 100 k-points): 12 s (bands at 56 k-points) and 20 s (bands at 105 k-points) on 16 vCPUs (AMD EPYC).", "r²SCAN+rVV10 single point with band energies, 3 runs (14 atoms, 100 k-points, bands at 11 k-points): 22 to 36 s each on 4 vCPUs, summing to 86 s.", "Together these used 44 vCPU-minutes."]}}